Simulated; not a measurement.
{"formula": "TaPt3", "space_group": "Pmmn", "property": "surface energy and work function", "of": {"face": "(0 1 0)", "terminations": ["2 Pt, with TaPt at 1.39 Å beneath it as cut", "TaPt, with 2 Pt at 1.39 Å beneath it as cut"]}, "method": {"name": "r²SCAN on a slab", "program": "dft", "known_error": "In our r²SCAN tests, work functions were 0.2 eV too low on average and up to 0.7 (37 faces of 16 crystals), and five elements' mean surface energies within 21% of measurement; compounds' are untested."}, "notes": ["The surface stress is rough: in our test on one face of a metal, it went from 0.8 to 1.9 N/m with the mesh and the thickness.", "The cut breaks 26.7 Pt–Pt (2.78 to 2.85 Å) and 26.7 Ta–Pt (2.78 to 2.84 Å) bonds per nm², for the two new faces together.", "The slab's two sides differ, so its energy and stress are their means, and any pair of numbers is in the order of the terminations.", "The slab is bare and stoichiometric. A learned potential (PET-OMat) chose its cut and starting positions, from which r²SCAN relaxed it, with its middle held. A reconstruction may have been missed, and no other thickness was tried.", "The values leave out spin–orbit coupling."], "values": {"mean_surface_energy_J_per_m2": 2.52, "work_function_eV": [5.1, 4.18], "mean_tensile_surface_stress_averaged_over_directions_N_per_m": 2.1, "outer_atoms_move_out_from_slab_middle_A": [{"Pt": -0.12}, {"Ta": -0.24, "Pt": 0.04}]}, "structure": {"origin_choice": 2, "cell": {"a": 4.583, "b": 5.56, "c": 4.895}, "sites": [["Ta", "2a", 0.25, 0.25, 0.1596], ["Pt", "2b", 0.25, 0.75, 0.158], ["Pt", "4e", 0.25, -0.0001, 0.6657]], "relaxed_in": "r²SCAN", "starting_structure": "a measured one from the Crystallography Open Database", "slab": {"atoms": 24, "thickness_A": 16.7, "surface_cell": {"a": 4.58, "b": 4.9, "gamma": 90.0}}}, "ground_state": {"method": "r²SCAN", "program": "dft", "energy_above_hull_meV_per_atom": 0, "magnetic_order": "none"}, "notes_on_the_results": {"notes": ["Another cut of this face gives 2.4 J/m².", "Another cut of this face gives 2.54 J/m²."]}, "run_times": {"this_property": ["The learned potential PET-OMat, screening and relaxations of candidate slabs, 3 runs (at most 112 atoms): from 17 s (1 face) to 70 s (12 faces) on 16 vCPUs, summing to 2.0 min.", "r²SCAN relaxation in a fixed cell, 5 runs (cell with vacuum): from 79 s (24 atoms, 56 k-points, 4 steps) to 18 min (48 atoms, 32 k-points, 5 steps) on 16 vCPUs (AMD EPYC), summing to 36 min.", "r²SCAN single point, 9 runs: from 14 s (8 atoms, 12×12×12 k-mesh) to 5.3 min (48 atoms, 72 k-points, cell with vacuum) on 16 vCPUs, summing to 14 min.", "Together these used 14 vCPU-hours.", "These runs were for 5 cuts of its faces together."]}}